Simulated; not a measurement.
{"formula": "MgCuP", "space_group": "Pnma", "property": "point defect", "of": {"defect": "S on P's site"}, "method": {"name": "HSE06 supercell at one k-point, with the atoms held where r²SCAN left them after a search in PBEsol, and corrected for its size", "program": "VASP 6.6.1, with our DFT code for the band gap and the permittivities, and pydefect 0.10.1 for the correction", "known_error": "Twenty donors' levels were 0.13 eV from measured ones on average, but the eight deeper than 0.1 eV were 0.3 off and the worst 1.2."}, "notes": ["Charges from +1 to −1 were calculated, in a supercell of 48 atoms whose images lie 9.6 Å apart. There, at one mean-value k-point, away from Γ, VASP relaxed eight defect structures with PBEsol, and then, with r²SCAN, the best at each charge that the defect held. A relaxation stops, often at its first step in the second functional, once it is predicted to gain under 4 meV more in the first or 8 meV in the second, and that gain is counted. One that runs out of steps may have up to 50 meV left. The size correction (after Kumagai and Oba) uses a static permittivity of 20 to 23 by axis.", "Only the nearest neighbours are listed, so longer bonds may be left out.", "A shallow level's depth isn't the hybrid's own, since the model takes its mass and permittivity from the study in r²SCAN."], "caution": "Some of these results are doubtful; see the notes after them.", "values": {"host_band_gap_eV": 0.49, "stable_charges": [1, 0], "further_charges_may_be_stable": true, "transition_levels": [{"charges": "+1/0", "above_valence_band_eV": 0.49, "below_conduction_band_eV": 0.0, "kind": "shallow donor"}]}, "structure": {"cell": {"a": 6.494, "b": 3.824, "c": 7.089}, "sites": [["Mg", "4c", 0.0311, 0.25, 0.1802], ["Cu", "4c", 0.1253, 0.25, 0.5615], ["P", "4c", 0.2537, 0.25, 0.8785]], "relaxed_in": "r²SCAN", "starting_structure": "a calculated one from the Materials Project"}, "ground_state": {"method": "r²SCAN", "program": "our DFT code", "energy_above_hull_meV_per_atom": 0, "magnetic_order": "none"}, "notes_on_the_results": {"notes": ["VASP then ran HSE06 on two of the defect's structures and on the perfect cell, with the atoms held. Those are the states that were stable in r²SCAN or might become so, and the hybrid hasn't tested any other charge. The valence-band top is the perfect cell's highest level, moved by r²SCAN's step from its k-point to the true top, and the gap of 0.5 eV is HSE06's by our DFT code.", "As the Fermi level rises through the gap, the defect's charge goes from +1 to 0. (+1/0) is shallow: no deeper state of its electron was found, and a hydrogen-like model with a calculated band mass of 0.34 free-electron masses binds it by under 0.01 eV. No negative state was found to be stable in the gap.", "Counting from the valence-band top, the study from r²SCAN's energies, in the same gap, has (+1/0) shallow, under 0.01 eV from the conduction-band bottom by a hydrogen-like model.", "At a charge of +1, it has 4 Cu at 2.47 to 2.76 Å and 5 Mg at 2.59 to 2.80 Å, where P had 4 Cu at 2.40 to 2.45 Å and 5 Mg at 2.58 to 2.75 Å.", "In HSE06 some of the charge is in a band at a charge of 0, so that state is left out.", "At a charge of −1 the extra electrons spread widely from each of the search's usual starting structures that settled in PBEsol, whose conduction band lies too low. So four distorted starting structures were relaxed again at a k-point where that band lies 0.62 eV higher. None gave a settled structure with those electrons localised in the gap. A DX centre isn't ruled out.", "These further numbers aren't settled. A state at a charge of 0 isn't counted, since some of the charge is in a band. If it is counted, then by HSE06's own states, at +1 and 0, (+1/0) lies 0.23 eV inside the conduction band. The energy of so spread an electron depends on the cell. At its one k-point, the perfect crystal's lowest empty level lies 0.55 eV above the conduction-band bottom, and the electron gains up to 0.19 eV by exchange with itself.", "The remaining notes are on the crystal's structure and ground state.", "In r²SCAN, a gap as narrow as this crystal's is often half the real one, or less."]}, "run_times": {"this_property": ["Our DFT code, r²SCAN single point (12 atoms, 54 k-points): 8 s on 4 vCPUs (AMD EPYC).", "Our DFT code, HSE06 single point with band energies (12 atoms, 108 k-points, bands at 3 k-points): 89 s on 16 vCPUs (AMD EPYC).", "Our DFT code, r²SCAN single point with band energies (12 atoms, 108 k-points, bands at 4 k-points): 9 s on 4 vCPUs (AMD EPYC).", "Our DFT code, r²SCAN DFPT Γ-point phonons, permittivity and Born charges with their ground state (12 atoms, 128 k-points, 432-point k-mesh for the density and further k-points of its own for the field's response): 1.9 min on 16 vCPUs (AMD EPYC).", "pydefect, finite-size charge corrections, 8 runs: 2 to 3 s each on 4 vCPUs, summing to 20 s.", "Its runs, timed or not, include those on the perfect crystal, and the semilocal search for the defect's structures."]}}